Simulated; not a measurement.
{"formula": "CsCu3S2", "space_group": "P-3m1", "property": "band gap", "method": {"name": "HSE06, without phonons or spin–orbit coupling, but for the values that name the coupling", "program": "dft", "known_error": "In our tests on 80 compounds of Cu or Ag, HSE06 missed the measured gap by 0.35 eV on average, and was usually too narrow."}, "values": {"band_gap_eV": 2.6, "gap_type": "indirect", "valence_top_at": "A", "conduction_bottom_at": "M", "least_direct_gap_eV": 2.86, "least_direct_gap_at": "A", "band_gap_with_spin_orbit_eV": 2.59}, "structure": {"cell": {"a": 5.278, "c": 6.517}, "sites": [["Cs", "1a", 0, 0, 0], ["Cu", "3f", 0.5, 0, 0.5], ["S", "2d", "1/3", "2/3", 0.2657]], "relaxed_in": "r²SCAN+rVV10", "starting_structure": "a calculated one from the Materials Project"}, "ground_state": {"method": "r²SCAN+rVV10", "program": "dft", "energy_above_hull_meV_per_atom": 15, "band_gap_eV": 1.64, "magnetic_order": "none"}, "notes_on_the_results": {"notes": ["The gap with spin–orbit coupling is HSE06's, less the 0.01 eV that the coupling takes from the gap in r²SCAN on this structure."]}, "run_times": {"this_property": ["HSE06 single point (6 atoms, 72 k-points): 7 s on 16 vCPUs (Intel Xeon 6975P-C).", "r²SCAN single point, 2 runs (6 atoms): 7 s (72 k-points) and 9 s (288 k-points) on 4 vCPUs (AMD EPYC).", "r²SCAN single point with band energies, 2 runs (6 atoms, 72 k-points): 8 s (bands at 22 k-points) and 12 s (bands at 78 k-points) on 4 vCPUs (AMD EPYC).", "r²SCAN+SOC single point with band energies (6 atoms, 72 k-points, with a search for the band edges over many further k-points): 7 s on 16 vCPUs (AMD EPYC).", "Together these used 6.1 vCPU-minutes.", "Of these, the runs added for a study of the band edges with spin–orbit coupling (methods run: r²SCAN, r²SCAN+SOC) used 4.3 vCPU-minutes.", "A calculation may also rest on runs that weren't added for it."]}}